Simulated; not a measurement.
{"formula": "CsSb(PO4)2", "space_group": "P-3", "property": "Seebeck coefficient against doping and temperature", "of": {"carriers": "holes"}, "method": {"name": "Boltzmann equation at a constant relaxation time, on r²SCAN's bands with spin–orbit coupling", "program": "The DFT code and BoltzTraP2 26.3.1", "known_error": "In our only tests with gaps over 1 eV in r²SCAN, on three oxides and TiCoSb, whose gaps reach 2.2 eV, it fell short of all 14 measured coefficients, typically by a third. Our checks add no k-points between the lines that a note describes, so a value can occasionally be off by several times what they show, above all where many bands cross near an edge, as in a supercell."}, "notes": ["Each mass is that of one parabolic band with as many holes and the same conductivity or Seebeck coefficient.", "The values without an axis are for grains of all orientations side by side.", "While one sign of carrier conducts, the coefficient depends on how the relaxation time changes with energy, and not on its length. The second set of values has scattering in proportion to the density of states, which in doped crystals missed measurements by more, nearly always falling short, and sometimes had the wrong sign.", "Doping only moves the Fermi level in the static crystal's bands, which is crude at 10²¹ per cm³. Phonon drag and polarons are left out, and whether the crystal can be so doped or so heated isn't calculated.", "The remaining notes are on the crystal's structure and ground state.", "The gap in r²SCAN is typically 20 to 30% too narrow, by our tests."], "caution": "Some of these results are doubtful; see the notes after them.", "values": {"net_doping_per_cm3": [1e+18, 1e+19, 1e+20, 1e+21], "seebeck_coefficient_microvolt_per_K": {"300 K": [734, 536, 342, 164], "600 K": [815, 616, 418, 222], "900 K": [849, 650, 452, 254]}, "seebeck_coefficient_with_scattering_by_density_of_states_microvolt_per_K": {"300 K": [630, 433, 241, 85], "600 K": [748, 550, 353, 164], "900 K": [806, 608, 410, 215]}, "seebeck_coefficient_by_axis_microvolt_per_K": {"a": {"300 K": [733, 535, 340, 164], "600 K": [815, 616, 418, 222], "900 K": [848, 650, 451, 253]}, "c": {"300 K": [735, 537, 342, 164], "600 K": [814, 616, 418, 222], "900 K": [849, 651, 452, 254]}}, "conductivity_over_relaxation_time_1e18_per_ohm_m_s": {"300 K": [0.0065, 0.065, 0.64, 5.7], "600 K": [0.004, 0.04, 0.4, 3.7], "900 K": [0.0027, 0.027, 0.27, 2.6]}, "conductivity_over_relaxation_time_by_axis_1e18_per_ohm_m_s": {"a": {"300 K": [0.0038, 0.038, 0.38, 3.3], "600 K": [0.0024, 0.024, 0.23, 2.2], "900 K": [0.0016, 0.016, 0.16, 1.5]}, "c": {"300 K": [0.012, 0.12, 1.2, 11], "600 K": [0.0074, 0.074, 0.73, 6.7], "900 K": [0.005, 0.05, 0.5, 4.7]}}, "fermi_level_below_the_valence_band_top_eV": {"300 K": [-0.15, -0.09, -0.03, 0.05], "600 K": [-0.37, -0.26, -0.14, -0.01], "900 K": [-0.62, -0.44, -0.27, -0.08]}, "conductivity_mass_in_electron_masses": {"300 K": [4.3, 4.3, 4.4, 4.9], "600 K": [7.0, 7.0, 7.1, 7.7], "900 K": [10, 10, 10, 11]}, "seebeck_mass_in_electron_masses": {"300 K": [6.5, 6.5, 6.6, 7.0], "600 K": [6.0, 6.0, 6.0, 5.8], "900 K": [5.2, 5.2, 5.2, 5.0]}, "highest_power_factor_over_relaxation_time_1e10_W_per_m_K2_s": {"300 K": 16, "600 K": 18, "900 K": 17}, "doping_at_that_power_factor_per_cm3": {"300 K": 1e+21, "600 K": 1e+21, "900 K": 1e+21}, "seebeck_coefficient_at_that_power_factor_microvolt_per_K": {"300 K": 164, "600 K": 222, "900 K": 254}, "gap_of_these_bands_eV": 4.09}, "structure": {"cell": {"a": 4.851, "c": 9.269}, "sites": [["Cs", "1a", 0, 0, 0], ["Sb", "1b", 0, 0, 0.5], ["P", "2d", "1/3", "2/3", 0.3123], ["O", "2d", "1/3", "2/3", 0.1528], ["O", "6g", 0.0551, 0.3498, 0.3745]], "relaxed_in": "r²SCAN", "starting_structure": "a measured one from the Crystallography Open Database"}, "ground_state": {"method": "r²SCAN", "program": "dft", "energy_above_hull_meV_per_atom": 0, "magnetic_order": "none"}, "notes_on_the_results": {"notes": ["The bands have a gap of 4.09 eV, against a gap of 4.10 eV without spin–orbit coupling.", "Within 0.3 eV of their top, the valence bands have maxima at A (one valley), at A (one valley, 0.03 eV lower) and at a point near k = (0.33, 0.33, 0.04) (2 valleys, 0.24 eV lower). Here k is in the reciprocal axes of the conventional cell. Valleys with a barrier of under 15 meV between them count as one. Where two bands cross, the interpolation can make the crossing look like a valley.", "The sums count the calculated bands' states within 1.2 eV of the band edges, with BoltzTraP2's limit on the Fermi function's argument (fd._FD_XMAX) set to 60. For the second set, our script finds the mean squared velocity at each energy in bins of 0.005 meV, on up to eight randomly shifted k-meshes.", "BoltzTraP2 interpolated the bands from 283 k-points that symmetry leaves distinct, and misses further points near the edges by about 1 meV. The crystal's lattice planes lie up to 9.3 Å apart, so each k-point near a band edge was put on a line of 12 across the zone, at right angles to those planes. As a check, the sums were repeated with lines of half as many, and with a Fourier series that is smoother from one line to the next, each time with other random shifts. That changes the given tables of Seebeck coefficients and conductivities by 2% or less, with a coefficient's size taken as at least 86 μV/K and at most 500.", "The highest power factor is sought among the dopings of 10¹⁷ to 10²¹ per cm³ that give the coefficient the carriers' own sign, and leave the Fermi level within 0.5 eV of the gap. At 300, 600 and 900 K it is still rising at one of those limits."]}, "run_times": {"this_property": ["r²SCAN+SOC single point with band energies, 2 runs (12 atoms, 75 k-points): 15 s (bands at 44 k-points) and 15 s (bands at 72 k-points) on 16 vCPUs (AMD EPYC).", "r²SCAN+SOC single point with band energies (12 atoms, 75 k-points, bands at 205 k-points): 64 s on 16 vCPUs (Intel Xeon).", "BoltzTraP2, band interpolation and Boltzmann transport, 3 runs (12 atoms, 7 bands): from 12 s (142 irreducible k-points) to 17 s (283 irreducible k-points) on 4 vCPUs (AMD EPYC), summing to 42 s.", "BoltzTraP2, band interpolation and search for valleys (12 atoms, 7 bands, 84 irreducible k-points): 2 s on 4 vCPUs (Intel Xeon).", "Together these used 28 vCPU-minutes."]}}